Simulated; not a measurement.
{"formula": "CaAu2Zn3", "space_group": "P6/mmm", "property": "electric field gradients and quadrupole couplings", "method": {"name": "r²SCAN", "program": "dft", "known_error": "These runs use's own PAW data, which differ from the ground state's."}, "notes": ["The gradients are for atoms at rest. Vzz is the tensor's principal value of largest size. A coupling is the size of eQVzz/h, for the isotope's tabulated quadrupole moment Q (Stone, IAEA, INDC(NDS)-0833, 2021). A site's number counts its element's sites in the structure's order.", "Spin–orbit coupling is left out, which can move the gradients at and beside Au. In our tests it moved some heavy elements' by next to nothing, and Bi's in Bi₂Se₃ by over half."], "caution": "Some of these results are doubtful; see the notes after them.", "structure": {"cell": {"a": 9.604, "c": 4.236}, "sites": [["Ca", "1a", 0, 0, 0], ["Ca", "2d", "1/3", "2/3", 0.5], ["Au", "6l", 0.1906, 0.3812, 0], ["Zn", "3f", 0.5, 0, 0], ["Zn", "6k", 0.2951, 0, 0.5]], "relaxed_in": "r²SCAN", "starting_structure": "a calculated one from the Alexandria database"}, "values": {"sites": {"Ca1": {"Vzz_1e21_V_per_m2": 2.87, "asymmetry": 0.0, "isotope": "43Ca", "quadrupole_coupling_size_MHz": 2.83, "highest_NQR_line_MHz": 0.606}, "Ca2": {"Vzz_1e21_V_per_m2": -0.82, "asymmetry": 0.0, "isotope": "43Ca", "quadrupole_coupling_size_MHz": 0.81, "highest_NQR_line_MHz": 0.174}, "Au": {"Vzz_1e21_V_per_m2": 17.7, "asymmetry": 0.24, "Vzz_axis": "at right angles to c", "isotope": "197Au", "quadrupole_coupling_size_MHz": 234, "highest_NQR_line_MHz": 118}, "Zn1": {"Vzz_1e21_V_per_m2": 6.12, "asymmetry": 0.28, "isotope": "67Zn", "quadrupole_coupling_size_MHz": 18.1, "highest_NQR_line_MHz": 5.34}, "Zn2": {"Vzz_1e21_V_per_m2": 5.98, "asymmetry": 0.25, "isotope": "67Zn", "quadrupole_coupling_size_MHz": 17.7, "highest_NQR_line_MHz": 5.23}}}, "ground_state": {"method": "r²SCAN", "program": "dft", "energy_above_hull_meV_per_atom": 30, "magnetic_order": "none"}, "notes_on_the_results": {"notes": ["By Löwdin's projections in the DFT code, Au's d orbitals hold 9.74 electrons, and dxy + dx²−y² − (dxz + dyz)/2 − dz² is −0.02, with z along the axis of Vzz. These counts move charge from anions to cations, so they compare only between sites with like neighbours, and to about 0.03 electron. A positive imbalance makes Vzz more positive, but uneven p orbitals, which aren't counted, often outweigh it.", "The gradient at Au is less sure than the known error says. Those of linear gold(I) were 11 to 38% too small, and those of square-planar gold(III) up to 1.9 mm/s off, most of all where the measured one is near zero.", "At Ca1, Ca2, Zn1 and Zn2, a coarser mesh of k-points may change the gradient by up to a quarter, or by 0.04 × 10²¹ V/m² where it is small.", "The remaining notes are on the crystal's structure and ground state.", "Another structure of this formula, one from Alexandria in space group P6/mmm too but with its atoms arranged differently, lies 24 meV per atom below the crystal."]}, "run_times": {"this_property": ["r²SCAN single point with electric field gradients (18 atoms, 735 k-points): 65 s on 4 vCPUs (Intel Xeon).", "r²SCAN single point with electric field gradients on a coarser k-mesh as a check (18 atoms, 300 k-points): 98 s on 4 vCPUs (Intel Xeon).", "r²SCAN single point (18 atoms, 324 k-points): 80 s on 4 vCPUs (Intel Xeon).", "Together these used 16 vCPU-minutes."]}}